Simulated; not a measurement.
{"formula": "BaBe2Si2O7", "space_group": "Pmn2_1", "property": "point defect", "of": {"defect": "P on Si's site"}, "method": {"name": "r²SCAN supercell at one k-point, searched from several starting structures in PBEsol, corrected for its size, and set against HSE06's band edges", "program": "VASP 6.6.1, with our DFT code for the band edges and the permittivity, and pydefect 0.10.1 for the correction"}, "notes": ["Charges from +1 to −3 were calculated, in a supercell of 96 atoms whose images lie 9.8 Å apart. There, at one mean-value k-point, away from Γ, VASP relaxed 20 defect structures with PBEsol, and then, with r²SCAN, the best at each charge that the defect held. A relaxation stops, often at its first step in the second functional, once it is predicted to gain under 4 meV more in the first or 8 meV in the second, and that gain is counted. One that runs out of steps may have up to 50 meV left. The size correction (after Kumagai and Oba) uses a static permittivity of 8.7 to 9.5 by axis.", "The remaining notes are on the crystal's structure and ground state.", "The gap in r²SCAN is typically 20 to 30% too narrow, by our tests."], "caution": "Some of these results are doubtful; see the notes after them.", "values": {"host_band_gap_eV": 7.64, "stable_charges": [1, -1], "further_charges_may_be_stable": true, "transition_levels": [{"charges": "+1/-1", "above_valence_band_eV": 5.91, "below_conduction_band_eV": 1.73}], "formation_energy_with_fermi_level_at_valence_band_top_eV": {"+1": -3.65, "0": 3.05, "-1": 8.17}, "formation_energy_with_fermi_level_in_mid_gap_eV": 0.17, "growth_for_these_energies": {"favours_the_defect": "most", "chemical_potentials_from_elements_at_0_K_eV": {"P": -0.01, "Si": -1.8}, "in_equilibrium_with": ["solid BaP₁₀ from the Materials Project", "solid BeO from the Materials Project", "solid Ba₃(PO₄)₂ from the Materials Project", "solid BaBe₂(PO₄)₂ from the Materials Project"]}}, "structure": {"cell": {"a": 11.648, "b": 4.918, "c": 4.675}, "sites": [["Ba", "2a", 0, 0.2027, 0], ["Be", "4b", 0.2491, 0.8308, 0.007], ["Si", "4b", 0.1285, 0.675, 0.5209], ["O", "2a", 0, 0.7751, 0.4093], ["O", "4b", 0.133, 0.7302, 0.8603], ["O", "4b", 0.1394, 0.3553, 0.4522], ["O", "4b", 0.2231, 0.8663, 0.3579]], "relaxed_in": "r²SCAN", "starting_structure": "a measured one from the Crystallography Open Database"}, "ground_state": {"method": "r²SCAN", "program": "our DFT code", "energy_above_hull_meV_per_atom": 0, "magnetic_order": "none"}, "notes_on_the_results": {"notes": ["Aligned by the mean electrostatic potential, HSE06's valence-band top lies 0.85 eV below r²SCAN's, and its conduction-band bottom 0.18 eV above r²SCAN's, whose gap is 6.60 eV with the supercell's settings. Unless it is said below, a deep level stays put while those edges move, so its depth changes by that edge's shift.", "The level (+1/−1) takes more than one electron at once (negative U), and there the charge 0 lies 0.79 eV higher.", "At a charge of +1, it has 4 O at 1.52 to 1.57 Å, where Si had 4 O at 1.61 to 1.66 Å. At a charge of −1, it has 3 O at 1.59 to 1.69 Å, where Si had 4 O at 1.61 to 1.66 Å (of which 1 O is now 2.87 Å away), and one O atom has moved 1.3 Å away from the defect's site. At a charge of −3, it has 2 O at 1.60 to 1.72 Å, where Si had 4 O at 1.61 to 1.66 Å (of which 2 O are now 2.78 to 3.83 Å away), and lies 1.4 Å off the site, and one O atom has moved 1.0 Å away from the defect's site.", "The following capture's numbers are only for information, and aren't settled, since the energy of one of its two charges isn't. At a charge of −3 the defect can capture a hole from the valence-band top, which frees 6.55 eV. The atoms then rearrange, by 14.8 amu^½ Å in mass-weighted distance, and give 2.01 eV to phonons, so the emission peaks at 4.55 eV. Of that relaxation, 0.37 eV is the correction for the cell's size, mostly for the ions' polarisation beyond it. The motion and its forces are only those within the cell. An atom moves by 1.5 Å or more, so that distance is too long if a like site lies nearer. By the forces that set off that motion, the phonons' mean energy is 64 meV, and so the Huang–Rhys factor is 31. That makes the band 0.84 eV wide at half its height in the cold, and 0.92 eV at 300 K. The two states' parabolas cross 2.6 eV up, which is the classical barrier to capture without light. Any error in HSE06's gap passes into these energies. This capture is at the level (−2/−3), 6.55 eV above the valence-band top and 1.09 eV below the conduction-band bottom. That isn't among the levels above, since the state at a charge of −2 misses being stable by 0.46 eV where it comes nearest. In that state, with one unpaired electron and 64% of the atoms' spin on one P, one Ba and two O, it has 3 O at 1.61 to 1.77 Å, where Si had 4 O at 1.61 to 1.66 Å (of which 1 O is now 2.84 Å away), and one O atom has moved 1.4 Å away from the defect's site.", "At a charge of −3, but for the move of the conduction-band bottom to HSE06's, electrons are bound hardly more deeply than in the perfect crystal, if at all, and may lie on the host. So that charge isn't counted. Whether a charge more negative than −1 is stable isn't known, since that turns on an energy that this method can't give.", "These numbers aren't settled, and are only for information. With the Fermi level at the valence-band top, the formation energy came out at 15.64 eV at a charge of −2 and 22.20 eV at −3. Counted from the valence-band top, the runs put the level (−1/−3) at 7.01 eV.", "O₂ is taken as no richer than at 1000 K and 1 bar, and all else is at 0 K. With the Fermi level less than 3.65 eV above the valence-band top its energy is below zero, so it would form until it had pushed the Fermi level back.", "Only the nearest neighbours are listed, so longer bonds may be left out. HSE06 often makes so wide a gap too narrow, by a few tenths of an eV or, in the widest, by over 2 eV, so levels may lie further from one edge or both than is given, and one just inside the true gap may be missed. The edges' error also passes into the formation energies of charged states, and of those with a shallow or localised carrier."], "on_the_method": {"known_error": "Twenty donors' levels were 0.15 eV from measured ones on average, but the seven deeper than 0.1 eV were 0.4 off and the worst 1.4; formation energies were 0.5 eV off for Schottky and Frenkel pairs, nearly all in halides, and a like calculation of neutral oxygen vacancies was 0.8 eV off."}}, "run_times": {"this_property": ["Our DFT code, r²SCAN single point (24 atoms, 32 k-points): 13 s on 4 vCPUs (AMD EPYC).", "Our DFT code, HSE06 single point with band energies (24 atoms, 18 k-points, bands at 2 k-points): 61 s on 16 vCPUs (AMD EPYC).", "Our DFT code, r²SCAN single point with band energies (24 atoms, 72 k-points, bands at 4 k-points): 24 s on 4 vCPUs (AMD EPYC).", "Our DFT code, r²SCAN DFPT Γ-point phonons, permittivity and Born charges with their ground state (24 atoms, 32 k-points, further k-points of its own for the field's response): 42 s on 16 vCPUs (AMD EPYC).", "pydefect, finite-size charge corrections, 23 runs: 2 to 3 s each on 4 vCPUs, summing to 56 s.", "Its runs, timed or not, include those on the perfect crystal, and any on an element, but not those behind its hull of competing phases."]}}